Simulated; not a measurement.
{"formula": "Fe2O(CO3)2", "space_group": "C2/c", "property": "effective masses", "method": {"name": "r²SCAN+U+rVV10 without spin–orbit coupling or phonons, as the bare bands' conductivity masses, averaged over each edge's carriers at 300 K", "program": "The DFT code and BoltzTraP2 26.3.1"}, "notes": ["A carrier's mass is the harmonic mean over directions.", "The distance to the next band is the least at one k-point, among the states within 0.1 eV of the edge.", "The moments are held in their order, which a real crystal may have lost at 300 K. Another order, even of nearly the same energy, can halve or double a heavy mass.", "Values are capped at 50 mₑ. A heavier mass is only rough, and the interpolation's noise can make it far too light.", "These masses can depend strongly on the U, and with the same U two codes differed by a quarter in one of our tests. Real carriers in such a crystal may hop as small polarons, which are left out.", "Coordinates of k are in the reciprocal axes of the conventional cell.", "The remaining notes are on the crystal's structure and ground state.", "In our tests on oxides, the gap in r²SCAN with a U missed measured ones by 0.5 eV on average, and was about as often too wide as too narrow.", "r²SCAN+U+rVV10 can choose the wrong magnetic order, or give one to a crystal that really has none."], "caution": "Some of these results are doubtful; see the notes after them.", "structure": {"cell": {"a": 4.856, "b": 8.625, "c": 12.906, "beta": 92.19}, "sites": [["Fe", "8f", -0.0499, 0.0861, 0.1179], ["C", "8f", 0.0664, 0.2387, 0.9052], ["O", "4e", 0, 0.0315, 0.25], ["O", "8f", 0.0607, 0.1175, 0.5592], ["O", "8f", 0.0593, 0.365, 0.6124], ["O", "8f", 0.1759, 0.2731, 0.1093]], "relaxed_in": "r²SCAN+U+rVV10 (U = 2.5 eV on Fe)", "starting_structure": "a calculated one from the Materials Project"}, "values": {"electron_mass_mₑ": 20, "electron_masses_by_direction_mₑ": {"along a": 9.5, "along b": 25, "normal to the ab plane": "over 50"}, "electron_density_of_states_mass_mₑ": 22, "effective_density_of_conduction_states_at_300_K_per_cm3": 2.6e+21, "conduction_bottom_at": "zone-boundary point k = (0.5, 0.5, 0)", "distance_to_the_next_conduction_band_of_its_spin_eV": 0.0, "hole_mass_mₑ": 6.6, "hole_masses_by_direction_mₑ": {"at 3° from c": 3.0, "along b": 13, "at 3° from the normal to the bc plane": 26}, "hole_density_of_states_mass_mₑ": 13, "effective_density_of_valence_states_at_300_K_per_cm3": 1.2e+21, "valence_top_at": "near k = (0.21, 0, 0.02)", "distance_to_the_next_valence_band_of_its_spin_eV": 0.04}, "ground_state": {"method": "r²SCAN+U+rVV10", "program": "dft", "energy_above_hull_meV_per_atom": 85, "magnetic_order": "antiferromagnetic"}, "notes_on_the_results": {"notes": ["Electrons, whose edge lies at the zone-boundary point k = (0.5, 0.5, 0): 9.48 mₑ along a, 25.2 along b and 870 normal to the ab plane, with a harmonic mean of 20.5. Their density-of-states mass, with all bands and valleys, is 21.8 mₑ. At the edge's own wavevector, the next band of its spin lies 0.03 eV higher. Among the states within 0.1 eV of the edge, that vertical distance falls to zero.", "HSE06 puts the conduction bottom near k = (0.4, 0.67, 0), so the electrons' masses may differ from these.", "A check of the slopes at some points suggests that the interpolation makes the electrons about 13% too heavy.", "The remaining notes are on the crystal's structure and ground state.", "The crystal's relaxation moved far from the starting structure.", "The crystal's strongest bonds, judged by their lengths, formed layers before its relaxation, and now form a three-dimensional network.", "A non-collinear magnetic order, of which none was calculated, is likely to be lower."], "on_the_method": {"known_error": "We have no test on magnets or on bands as narrow as its electrons' and holes', whose masses depend strongly on the functional and the U, and whose real carriers often hop as small polarons."}}, "run_times": {"this_property": ["r²SCAN+U+rVV10 single point with band energies, 6 runs (22 atoms, 192 k-points, spin-polarised): from 32 s (bands at 1 k-point) to 3.3 min (bands at 320 k-points) on 16 vCPUs (Intel Xeon), summing to 11 min.", "BoltzTraP2, band interpolation and Boltzmann transport (22 atoms, 22 bands, 586 irreducible k-points): 18 s on 4 vCPUs (AMD EPYC).", "Together these used 2.8 vCPU-hours."]}}